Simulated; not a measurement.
{"formula": "Ca4Ga2Ge5", "space_group": "P2/m", "property": "plasma frequency and Fermi velocity", "method": {"name": "r²SCAN", "program": "The DFT code and BoltzTraP2 26.3.1", "known_error": "In our tests on 28 metals, its plasma frequencies missed the measured ones by 13% in the median and were mostly too high, most of all in the magnets Fe and FeSn, at 1.7 and 2.6 times the measured."}, "notes": ["BoltzTraP2 interpolated the bands from 1680 irreducible k-points. The sums over the Fermi surface are at 300 K, without spin–orbit coupling. The plasma frequency is Drude's, unscreened. All electrons are taken to have one mean free path λ, which isn't calculated. Correlations that make electrons heavier are left out."], "values": {"plasma_frequency_eV": 3.46, "rms_fermi_velocity_1e5_m_per_s": 6.74, "resistivity_times_mean_free_path_1e-16_ohm_m2": 29.2, "lowest_plasma_frequency_eV": 3.15, "highest_plasma_frequency_eV": 3.72, "resistivity_times_mean_free_path_along_best_axis_1e-16_ohm_m2": 24.7, "resistivity_times_mean_free_path_along_worst_axis_1e-16_ohm_m2": 38.4}, "structure": {"cell": {"a": 7.108, "b": 4.426, "c": 8.056, "beta": 92.44}, "sites": [["Ca", "2m", 0.2292, 0, 0.3612], ["Ca", "2m", 0.2677, 0, 0.8703], ["Ga", "2n", 0.4194, 0.5, 0.6257], ["Ge", "1b", 0, 0.5, 0], ["Ge", "2n", 0.0772, 0.5, 0.6481], ["Ge", "2n", 0.3883, 0.5, 0.1148]], "relaxed_in": "r²SCAN", "starting_structure": "a calculated one from the Alexandria database"}, "ground_state": {"method": "r²SCAN", "program": "dft", "energy_above_hull_meV_per_atom": 62, "magnetic_order": "none"}, "notes_on_the_results": {"notes": ["The plasma frequency is 3.72 eV at 14° from the normal to the ab plane, 3.49 along b and 3.15 at 14° from a, with a root mean square of 3.46. On their own k-mesh, these sums have 0.23 states per eV and atom at the Fermi level.", "The resistivity times λ is 24.7 × 10⁻¹⁶ Ω m² along b, 27.6 at 18° from the normal to the ab plane and 38.4 at 18° from a, with a harmonic mean of 29.2."]}, "run_times": {"this_property": ["r²SCAN single point with band energies, 7 runs (11 atoms, 180 k-points): from 11 s (bands at 88 k-points) to 50 s (bands at 1,680 k-points) on 16 vCPUs (AMD EPYC), summing to 3.3 min.", "BoltzTraP2, band interpolation and Boltzmann transport, 4 runs (11 atoms, 6 bands): from 6 s (88 irreducible k-points) to 20 s (1,680 irreducible k-points) on 4 vCPUs (AMD EPYC), summing to 42 s.", "Together these used 56 vCPU-minutes."]}}